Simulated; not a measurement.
{"formula": "Th2N2Se", "space_group": "P-3m1", "property": "relaxed structure and formation energy", "method": {"name": "r²SCAN", "program": "our DFT code", "known_error": "On compounds other than oxides and halides in our tests, it missed measured formation enthalpies by 0.06 eV per atom and volumes by 1.6% on average. Its competing phases and elements may have used one too. Put on one zero, their energies agreed within 0.13 meV per atom in nine of ten, but about one magnetic run in fifty ended in another state."}, "notes": ["A learned potential took the relaxation's first steps, and DFT finished it. No distortion of lower symmetry was looked for, except any that an order of spins or orbitals brings, so the crystal may be unstable against one.", "The values with spin–orbit coupling rest on a further run, with no atom moved. All the others leave it out. In our tests on ThN and ThTe, the coupling raised the formation energy by 0.01 eV per atom in our DFT code, but by 0.06 and 0.03 in VASP.", "The hull is built from a list of measured and predicted phases of these elements, in the same method. Most of those were relaxed by a learned potential and then loosely by DFT, which in a few left the potential's cell as it was.", "In our tests the cohesive energies of Th to Cm missed by up to 1 eV per atom.", "The formation energy is relative to fcc Th, N₂ molecules and trigonal Se.", "Thorium has no stable isotope, so this crystal is radioactive.", "The gap in r²SCAN is typically 20 to 30% too narrow, by our tests."], "caution": "Some of these results are doubtful; see the notes after them.", "values": {"formation_energy_eV_per_atom": -2.203, "energy_above_hull_meV_per_atom": 0, "cohesive_energy_eV_per_atom": 7.0, "band_gap_eV": 1.68, "gap_is_direct": false, "least_direct_gap_eV": 1.89, "density_g_per_cm3": 9.32, "volume_Å3_per_atom": 20.34, "magnetic_order": "none", "formation_energy_with_spin_orbit_eV_per_atom": -2.202, "band_gap_with_spin_orbit_eV": 1.62, "least_direct_gap_with_spin_orbit_eV": 1.88, "dimensions_of_bonding": 3, "is_polar": false, "nearest_neighbours_Å": {"Th–N": 2.37, "Th–Se": 3.16}, "neighbours": {"Th": "4 N (1 at 2.37 and 3 at 2.40 Å) and 3 Se at 3.16 Å", "N": "4 Th (1 at 2.37 and 3 at 2.40 Å)", "Se": "6 Th at 3.16 Å"}, "shortest_distances_of_other_pairs_Å": {"Th–Th": 3.74}, "lowest_mixture_of_other_formulas": [{"formula": "Th3N4", "space_group": "R-3m", "share_of_atoms": 0.7, "formation_energy_eV_per_atom": -1.84, "structure_is_from": "the Materials Project"}, {"formula": "ThSe2", "space_group": "P4/n", "share_of_atoms": 0.3, "formation_energy_eV_per_atom": -2.032, "structure_is_by_analogy": true}], "energy_above_that_mixture_meV_per_atom": -306}, "measured": ["Measured: density 9.43 g/cm³ (Ce2O2S type, X-ray density, X-ray diffraction)."], "structure": {"cell": {"a": 4.04, "c": 7.194}, "sites": [["Th", "2d", "1/3", "2/3", 0.2966], ["N", "2d", "1/3", "2/3", 0.6259], ["Se", "1a", 0, 0, 0]], "relaxed_in": "r²SCAN", "before_relaxation": {"source": "a calculated one from the Materials Project", "space_group": "P-3m1", "cell": {"a": 4.04, "c": 7.19}, "sites": [["Th", "2d", "1/3", "2/3", 0.2964], ["N", "2d", "1/3", "2/3", 0.6264], ["Se", "1a", 0, 0, 0]]}}, "notes_on_the_results": {"notes": ["Through its 4 N and 3 Se, Th shares edges with 12 Th, and corners with 3 Th.", "The ThSe₂ in the mixture lies 10 meV per atom below a measured form, which is in space group Pnma (COD 9009201).", "Learned potentials relaxed some other structures of this formula and put them higher, and DFT didn't calculate them, so one may still be lower. The nearest is in space group I4/mmm, and is estimated to lie about 45 meV per atom higher.", "The relaxed crystal is itself among the listed phases, one from the Materials Project, and the Materials Project or the COD lists a sample in its space group.", "No moments survive from a start with parallel spins.", "The band gap is indirect, from K to Γ. The least direct gap lies at Γ."]}, "run_times": {"relaxation_and_ground_state": ["Our DFT code, r²SCAN single point, 3 runs (5 atoms): from 5 s (75 k-points) to 13 s (144 k-points, spin-polarised) on 4 vCPUs, summing to 27 s.", "Our DFT code, r²SCAN relaxation (5 atoms, 144 k-points, 6 steps): 11 s on 4 vCPUs (AMD EPYC).", "Our DFT code, r²SCAN single point with band energies, 2 runs (5 atoms, 144 k-points): 7 s (bands at 70 k-points) and 7 s (bands at 6 k-points) on 4 vCPUs (AMD EPYC).", "Our DFT code, r²SCAN+SOC single point with band energies (5 atoms, 75 k-points, bands at 9 k-points): 9 s on 4 vCPUs (AMD EPYC).", "Together these used 4.1 vCPU-minutes."]}}